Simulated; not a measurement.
{"formula": "Ca2CdNpO6", "space_group": "R3", "property": "altermagnetism and spin splitting", "method": {"name": "r²SCAN+U (U = 1 eV on Np)", "program": "dft", "known_error": "Its classing of a given order agreed with a second analysis for all 137 antiferromagnets in our tests, so it is as sure as the calculated order and structure."}, "notes": ["These values belong to the calculated collinear order, which may well not be the real one, and another order would have others.", "The values leave out spin–orbit coupling.", "The remaining notes are on the crystal's structure and ground state.", "The moments on neptunium are the spins alone, without the orbital moment, which opposes the spin and is usually as large or larger. The real moments on neptunium, and their order, may be quite different, or they may vanish.", "With spin–orbit coupling a gap in r²SCAN+U is usually too narrow, so it needn't be nearer the real one than the gap without.", "r²SCAN+U can choose the wrong magnetic order, or give one to a crystal that really has none."], "caution": "The crystal's structure or ground state is in some doubt; see the notes after the results.", "structure": {"cell": {"a": 5.775, "c": 14.811}, "sites": [["Ca", "3a", 0, 0, 0], ["Ca", "3a", 0, 0, 0.4922], ["Cd", "3a", 0, 0, 0.2174], ["Np", "3a", 0, 0, 0.7087], ["O", "9b", 0.001, 0.3863, 0.4456], ["O", "9b", 0.0679, 0.6925, 0.2874]], "relaxed_in": "r²SCAN+U (U = 1 eV on Np)", "starting_structure": "a calculated one from the Alexandria database"}, "values": {"is_altermagnet": false, "largest_spin_moment_within_a_sphere_μB": 1.07}, "ground_state": {"method": "r²SCAN+U", "program": "dft", "energy_above_hull_meV_per_atom": 31, "magnetic_order": "antiferromagnetic", "kind_of_order_is_decided_in_this_method": false}, "notes_on_the_results": {"notes": ["In the calculated order, spins are parallel out to 5.78 Å, and opposed in all of the Np–Np pairs at 5.96 Å and in all at 8.30 Å. The real crystal's pattern can be another.", "It isn't an altermagnet, since a translation takes one spin's atoms to the other's, which makes the two spins' bands the same at every k-point. None of the orders that were searched is one.", "The remaining notes are on the crystal's structure and ground state.", "The magnetic order is undecided, since the lowest states are too close to rank with confidence.", "The gap depends on the order: in r²SCAN+U and on the same k-points, another state, with a net moment of 1.0 μB per formula unit, has a gap that is 0.22 eV narrower."]}}